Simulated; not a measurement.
{"series": "The residual resistivity of conductors with B between the sites, about 12 for each 100 of all the crystal's sites", "what_changes": "the host", "about": "These values are gathered from the members' own records, and the series may have further members that aren't given here. A pair of members is compared in the methods that have both. The methods disagree on it if two put it in opposite orders, each by more than any stated margin, and it's otherwise too close to tell if one is within that margin. Signs are counted likewise. A percentage is null where the mean size is within the margin. Agreement between methods doesn't show that they're right.", "quantities": [{"quantity": "the residual resistivity, in µΩ·cm", "methods_and_checks": [{"for": ["Al (fcc), with 12.0 for each 100 of all its sites", "Al3Sc (L12), with 12.0 for each 100 of all its sites", "Co (hcp), with 12.0 for each 100 of all its sites", "CuAl2 (θ phase), with 11.9 for each 100 of all its sites", "Ir (fcc), with 12.0 for each 100 of all its sites", "Mo (bcc), with 12.0 for each 100 of all its sites", "Rh (fcc), with 12.0 for each 100 of all its sites", "Ru (hcp), with 12.0 for each 100 of all its sites", "RuAl (CsCl type), with 11.8 for each 100 of all its sites", "Ta (bcc), with 12.0 for each 100 of all its sites", "Ti (hcp), with 12.0 for each 100 of all its sites", "W (bcc), with 12.0 for each 100 of all its sites"], "about": "The Kubo–Greenwood formula on plane-wave DFT in VASP, with our own extrapolation from an added scattering rate η to none, in three random supercells of about 200 sites, with their atoms at rest after relaxations by a learned potential and then PBEsol. That potential alone chose the place between the sites. The cells' scatter leaves a value unsure by several per cent or more, in all the methods alike, so close members' order is unsure. We didn't calculate whether a crystal would hold so much disorder. We compared about 680 of our results with about 3 defects for each 100 sites, in PBEsol, with the dilute limit by another method and program, which they needn't match exactly. In hosts with ample carriers, about 530 defects with no spin gave a median of 0.99 times that limit, with four fifths between 0.78 and 1.22 times, and all between 0.3 and 2.5. Another 70 weak scatterers, whose limit is under 5 µΩ·cm, gave 0.8 to 2.3 times, and 34 that were run with spin 0.2 to 1.9. In semimetals and other hosts with few carriers, 46 gave 0.1 to 3.3 times. That leaves out the cases that we call unresolved and ten whose guests lay in another place, and no larger amount was compared. The functionals share these errors, so their spread is no bound on them. This method narrowly passed its lab check on crystals. r²SCAN (or PBEsol, for three with moments) was off by a factor of 1.32 on average, where our limit for passing is 1.35, against the measured residual resistivities of 21 crystals with 2 to 26% of vacancies or solutes. It gave 0.6 to 1.3 times the measured value, but 3.5 times for one nitride whose perfect crystal is unstable. It put in the right order all ten pairs that differ only in amount, and whose measured values differ by over 20%. None had interstitials or exchanged atoms, and none was of NiAl, TiN, Ru, Mo, Rh or Ir."}, {"for": ["CuAl2 (θ phase), with 11.9 for each 100 of all its sites (begun at the place that a DFT search chose)"], "about": "The Kubo–Greenwood formula on plane-wave DFT in VASP, with our own extrapolation from an added scattering rate η to none, in three random supercells of about 200 sites, with their atoms at rest after relaxations by a learned potential and then PBEsol. The cells' scatter leaves a value unsure by several per cent or more, in all the methods alike, so close members' order is unsure. We didn't calculate whether a crystal would hold so much disorder. We compared about 680 of our results with about 3 defects for each 100 sites, in PBEsol, with the dilute limit by another method and program, which they needn't match exactly. In hosts with ample carriers, about 530 defects with no spin gave a median of 0.99 times that limit, with four fifths between 0.78 and 1.22 times, and all between 0.3 and 2.5. Another 70 weak scatterers, whose limit is under 5 µΩ·cm, gave 0.8 to 2.3 times, and 34 that were run with spin 0.2 to 1.9. In semimetals and other hosts with few carriers, 46 gave 0.1 to 3.3 times. That leaves out the cases that we call unresolved and ten whose guests lay in another place, and no larger amount was compared. The functionals share these errors, so their spread is no bound on them. This method narrowly passed its lab check on crystals. r²SCAN (or PBEsol, for three with moments) was off by a factor of 1.32 on average, where our limit for passing is 1.35, against the measured residual resistivities of 21 crystals with 2 to 26% of vacancies or solutes. It gave 0.6 to 1.3 times the measured value, but 3.5 times for one nitride whose perfect crystal is unstable. It put in the right order all ten pairs that differ only in amount, and whose measured values differ by over 20%. None had interstitials or exchanged atoms, and none was of NiAl, TiN, Ru, Mo, Rh or Ir."}], "members": [{"member": "Al (fcc), with 12.0 for each 100 of all its sites", "r²SCAN": 29.5, "PBEsol": 26.9, "LDA": 26.6}, {"member": "Al3Sc (L12), with 12.0 for each 100 of all its sites", "r²SCAN": 85.8, "PBEsol": 82.5, "LDA": 81.8}, {"member": "Co (hcp), with 12.0 for each 100 of all its sites", "note": "Its moments began parallel, and its electrons' spins never flip. Unaligned moments or spin–orbit coupling could raise the value. r²SCAN tends to overestimate metals' moments. The methods differ by over 30%. It rests on only 2 of the three cells. In the relaxation up to 17 of a cell's atoms on sites moved by over 0.6 Å, so many of its defects may have changed their form, and the name says only how they began. A cell changed its shape by 5%, which a film's surroundings might not allow.", "PBEsol": 48.9, "r²SCAN": 60.4, "LDA": 44.4}, {"member": "CuAl2 (θ phase), with 11.9 for each 100 of all its sites", "r²SCAN": 77.2, "PBEsol": 72.5, "LDA": 72.2}, {"member": "CuAl2 (θ phase), with 11.9 for each 100 of all its sites (begun at the place that a DFT search chose)", "note": "A cell changed its shape by 7%, which a film's surroundings might not allow.", "r²SCAN": 75.9, "PBEsol": 72.2, "LDA": 72.2}, {"member": "Ir (fcc), with 12.0 for each 100 of all its sites", "note": "Spin–orbit coupling, which these values lack, raised the resistivity of a lone defect of their sort by 18% in our other runs.", "r²SCAN": 21.7, "PBEsol": 21.8, "LDA": 21.7}, {"member": "Mo (bcc), with 12.0 for each 100 of all its sites", "r²SCAN": 59.6, "PBEsol": 57.3, "LDA": 56.6}, {"member": "Rh (fcc), with 12.0 for each 100 of all its sites", "r²SCAN": 16.0, "PBEsol": 16.2, "LDA": 16.2}, {"member": "Ru (hcp), with 12.0 for each 100 of all its sites", "r²SCAN": 39.4, "PBEsol": 39.0, "LDA": 38.9}, {"member": "RuAl (CsCl type), with 11.8 for each 100 of all its sites", "r²SCAN": 41.4, "PBEsol": 41.1, "LDA": 40.8}, {"member": "Ta (bcc), with 12.0 for each 100 of all its sites", "r²SCAN": 65.2, "PBEsol": 61.0, "LDA": 59.3}, {"member": "Ti (hcp), with 12.0 for each 100 of all its sites", "note": "In the relaxation up to 14% of a cell's atoms on sites moved by over 0.6 Å, so the lattice has partly rebuilt itself, and the name says only how it began. A cell changed its shape by 3%, which a film's surroundings might not allow.", "r²SCAN": 189.0, "PBEsol": 165.0, "LDA": 159.0}, {"member": "W (bcc), with 12.0 for each 100 of all its sites", "note": "Spin–orbit coupling, which these values lack, raised the resistivity of a lone defect of their sort by 17% in our other runs.", "r²SCAN": 70.2, "PBEsol": 66.9, "LDA": 65.4}], "agreement": {"margin": 2.0, "all methods": {"on_each_member's_sign": {"agree": 13, "disagree": 0}, "on_each_pair's_order": {"agree": 75, "disagree": 0, "too_close_to_tell": 3}}, "PBEsol against r²SCAN": {"on_each_member's_sign": {"agree": 13, "disagree": 0}, "on_each_pair's_order": {"agree": 75, "disagree": 0, "too_close_to_tell": 3}, "mean_difference": -4.62, "mean_absolute_difference_as_percent_of_the_mean_size": 7.3, "mean_absolute_difference_in_changes_between_members_as_percent_of_their_mean_size": 13.7}, "LDA against r²SCAN": {"on_each_member's_sign": {"agree": 13, "disagree": 0}, "on_each_pair's_order": {"agree": 75, "disagree": 0, "too_close_to_tell": 3}, "mean_difference": -5.86, "mean_absolute_difference_as_percent_of_the_mean_size": 9.2, "mean_absolute_difference_in_changes_between_members_as_percent_of_their_mean_size": 17.5}}}]}